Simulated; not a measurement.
{"formula": "SrPd3As2", "space_group": "C2/m", "property": "orbital make-up of the electronic states", "method": {"name": "r²SCAN, with Löwdin's projections of the states", "program": "our DFT code", "known_error": "In our tests on 61 crystals, our DFT code and VASP agreed within 0.05 eV on a centre and 1 point on a share nine times in ten, but another choice of orbitals often changes a share by 10 to 60% of itself, and typically moves a centre by 0.1 eV, or by 0.3 for an early metal's d and 0.7 for a metal's p."}, "notes": ["Our DFT code projects the states on free atoms' orbitals, made orthogonal by Löwdin's method, and our own script averages over energy, so counts and shares are approximate.", "A shell's centre is the mean energy of the middle 80% of its filled states, over all its element's atoms, and its marks are the means around their 10% and 90% points. Its count includes its share of the bonds, so a formally empty shell has one too.", "Energies are from the Fermi level, and states are counted down to −12 eV, or −17 for As 4s and As 4p. A shell may have gaps between its marks, so its centre is a mean and needn't be a level. Weight in a distant band can pull a mark far out, and the centre too.", "Densities of states are of both spins, and are converged to about 5%, except beside narrow peaks and in dips. Those at the Fermi level are averaged over about 0.1 eV, so beside a steep edge they take in its tail.", "The rest of the states lies in shells that aren't named, such as most elements' outer s, or in no orbital, as between the atoms. Most metals' empty p shells aren't projected on, so their neighbours' counts and shares take in part of that weight.", "The empty d shell of Sr is projected on for the shares, and not for the counts.", "The d shell of Sr is wide enough to take in part of the neighbours' states, so its weight at the Fermi level can be too high."], "caution": "The crystal's structure or ground state is in some doubt; see the notes after the results.", "values": {"filled_shells": {"Pd 4d": {"electrons_per_atom": 9.3, "centre_eV": -3.22, "lower_mark_eV": -5.2, "upper_mark_eV": -1.5}, "As 4s": {"electrons_per_atom": 1.7, "centre_eV": -11.66, "lower_mark_eV": -13.1, "upper_mark_eV": -5.7}, "As 4p": {"electrons_per_atom": 3.8, "centre_eV": -3.93, "lower_mark_eV": -6.0, "upper_mark_eV": -0.7}}, "states_at_the_fermi_level_per_eV_per_atom": 0.47, "mean_states_per_eV_per_atom_in_ranges_from_the_fermi_level": {"−1.5 to 0 eV": 0.53, "−0.3 to 0 eV": 0.4, "0 to 0.3 eV": 0.59, "0 to 1.5 eV": 0.36}, "shares_at_the_fermi_level_percent": {"Pd 4d": 42, "As 4p": 37, "Sr 4d": 11, "As 4s": 3, "the rest": 7}, "states_at_the_fermi_level_per_eV_per_atom_of_its_element": {"Sr 4d": 0.31, "Pd 4d": 0.4, "As 4s": 0.035, "As 4p": 0.52}}, "structure": {"cell": {"a": 15.774, "b": 4.171, "c": 7.666, "beta": 114.57}, "sites": [["Sr", "4i", 0.1529, 0, 0.0693], ["Pd", "4i", 0.0483, 0, 0.3713], ["Pd", "4i", 0.3147, 0, 0.5682], ["Pd", "4i", 0.4052, 0, 0.322], ["As", "4i", 0.188, 0, 0.6836], ["As", "4i", 0.4807, 0, 0.8224]], "relaxed_in": "r²SCAN", "starting_structure": "a calculated one from the Alexandria database"}, "ground_state": {"method": "r²SCAN", "program": "our DFT code", "energy_above_hull_meV_per_atom": 46, "magnetic_order": "none"}, "notes_on_the_results": {"notes": ["Within 1.5 eV of the Fermi level the density of states, per eV and atom and averaged over about 0.1 eV, is highest (0.75) at −0.90 eV. Within 1.5 eV of the Fermi level it is lowest (0.23) at +1.30 eV.", "The remaining notes are on the crystal's structure and ground state.", "The crystal lies 46 meV per atom above another structure of this formula, one from Alexandria in space group C2/m too but with its atoms arranged differently."]}, "run_times": {"this_property": ["Our DFT code, r²SCAN single point with density of states, 2 runs (12 atoms, 405 k-points, 2,560-point k-mesh for the density of states): 2.5 to 2.9 min each on 16 vCPUs (Intel Xeon).", "Of these, the runs added for the analysis of the shells (methods run: r²SCAN) used 39 vCPU-minutes.", "Of these, the runs added for the analysis of the Fermi level (methods run: r²SCAN) used 47 vCPU-minutes.", "A calculation may also rest on runs that weren't added for it."]}}